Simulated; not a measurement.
{"formula": "MoS2", "space_group": "P-6m2", "property": "Pockels effect", "method": {"name": "r²SCAN perturbation theory for χ⁽²⁾, the Raman tensors and the Born charges, and r²SCAN+rVV10 finite displacements for the vibrations at Γ, in a clamped cell at 0 K and at low optical frequency", "program": "The DFT code, with our own scripts for combining those by Veithen, Gonze and Ghosez's formula", "known_error": "In our tests on three crystals whose gaps in r²SCAN are under 1.5 eV, CdSe's r was 0.9 times the measured one, GaAs's 1.4 times, and CuCl's had the wrong sign."}, "notes": ["r is in Voigt's notation, with x along a and z along c. Symmetry gives the entries that aren't listed, and all change sign in the inverted crystal.", "Each largest value is over all polarisations of the light and directions of the field. The field's sense, which isn't given, is the one that makes r positive, and its parts' signs follow that.", "A field E changes the refractive index n by −n³rE/2.", "The remaining notes are on the crystal's structure and ground state.", "The gap in r²SCAN+rVV10 is typically 20 to 30% too narrow, by our tests."], "caution": "The crystal's structure or ground state is in some doubt; see the notes after the results.", "values": {"largest_r_pm_per_V": 0.09, "largest_n3r_pm_per_V": 4.51, "largest_n3r_over_the_permittivity_along_the_field_pm_per_V": 0.36, "of_the_largest_r": {"light_polarised": "along a", "field": "at θ = 90° from z and φ = 90° from x", "electrons_part_pm_per_V": -0.01, "ions_part_pm_per_V": 0.1, "clamped_permittivity_along_the_field": 13.4, "vibrations_that_give_most": [{"frequency_cm-1": 385, "part_pm_per_V": 0.1, "kinetic_energy": "60% on S and 40% on Mo"}]}, "of_the_largest_n3r_over_the_permittivity": {"light_polarised": "along a", "field": "at θ = 41° from z and φ = 90° from x", "refractive_index": 3.652, "r_pm_per_V": 0.06, "electrons_part_pm_per_V": -0.01, "ions_part_pm_per_V": 0.07, "clamped_permittivity_along_the_field": 8.15, "vibrations_that_give_most": [{"frequency_cm-1": 385, "part_pm_per_V": 0.07, "kinetic_energy": "60% on S and 40% on Mo"}]}, "r_pm_per_V": {"r22": 0.09}, "electrons_parts_pm_per_V": {"r22": -0.01}, "ions_parts_pm_per_V": {"r22": 0.1}, "refractive_indices_for_light_polarised": {"across c": 3.652, "along c": 2.018}}, "measured": ["Measured on MoS2 (layered, uniaxial, P63/mmc): refractive index 4.07 (at 1550 nm, in the basal plane, spectroscopic ellipsometry).", "Measured on MoS2 (hexagonal, P63/mmc): refractive index 4.7 (at 589 nm, single value for anisotropic crystal).", "Measured on MoS2 (molybdenite, P63/mmc): refractive index 4.336 (in the basal plane).", "Measured on MoS2 (molybdenite, P63/mmc): refractive index 4.7 (at 589.3 nm)."], "structure": {"cell": {"a": 3.171, "c": 6.81}, "sites": [["Mo", "1a", 0, 0, 0], ["S", "2h", "1/3", "2/3", 0.2285]], "relaxed_in": "r²SCAN+rVV10", "starting_structure": "a calculated one from the Alexandria database"}, "ground_state": {"method": "r²SCAN+rVV10", "program": "dft", "energy_above_hull_meV_per_atom": 25, "magnetic_order": "none"}, "notes_on_the_results": {"notes": ["The electrons' response keeps r²SCAN's own gap, which is about 1.5 eV on its k-mesh, though a mesh can miss the band edges. The cell is clamped, as above its acoustic resonances, so the part that a piezoelectric strain adds is left out.", "The product n³r is largest for about the same light and field as r.", "The remaining notes are on the crystal's structure and ground state.", "In a separate calculation of its elastic constants at 0 K, a strain lowered the structure's energy, so it came out mechanically unstable. These values are for it undistorted.", "The crystal lies 25 meV per atom above another structure of this formula, a measured one (COD 1531960) in space group P6_3/mmc."]}, "run_times": {"this_property": ["r²SCAN DFPT Raman tensors and χ⁽²⁾ with their ground state (3 atoms, 196 k-points, 500-point k-mesh for the density and further k-points of its own for the field's response): 33 s on 16 vCPUs (AMD EPYC).", "r²SCAN+rVV10 finite-difference Γ-point phonons with their ground state (3 atoms, 324 k-points): 28 s on 4 vCPUs (Intel Xeon).", "r²SCAN DFPT permittivity and Born charges with their ground state (3 atoms, 324 k-points, further k-points of its own for the field's response): 11 s on 4 vCPUs (AMD EPYC).", "Together these used 11 vCPU-minutes."]}}